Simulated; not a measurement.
{"material": "amorphous Hf₇₆Si₂₄ oxide", "family": "amorphous high-κ oxides", "design": {"base": "Hf", "second": "Si", "second_percent": 24, "third": null, "third_percent": 0, "fourth": null, "fourth_percent": 0, "nitrogen": 0}, "nominal_atomic_percent": {"Hf": 25.33, "O": 66.67, "Si": 8.0}, "method": "One cell of this glass, which learned potentials quenched from the melt and DFT then relaxed. One cell's values scatter about the glass's. Springs kept the hot anions from pairing. So fast a quench leaves more disorder than a real glass has, and the composition may really crystallise or unmix. VASP then calculated the cells in r²SCAN+rVV10 at one k-point, without spin. A cell counts as relaxed if no force is over 0.15 eV/Å. A learned potential proposes how the ions follow a strain or a field, and directions in which it slides are pinned. That can leave one cell's modulus a fifth too high. The moduli are Voigt's averages, an upper bound. Neighbours are counted within 1.32 times the cation's usual distance to its three nearest anions, and their means are over the cations. The mean bond length averages each kind of bond's median. The formation energy is from the elements' crystals and molecules, whose runs had their own cutoff and k-meshes, with no correction. The electrons' responses are plain r²SCAN's. The spectrum is of independent electrons on a finer mesh, with the empty bands raised by HSE06's shift. Tauc's line is fitted where α is 30,000 to 200,000 per cm, and no gap is given where it ends well below the cells' lowest transitions. The index is at 633 nm, from ε∞ in a finite field, with that spectrum's dispersion.", "check_against_measurements": {"summary": "Against measurements on dense films and bulk glasses of oxides and oxynitrides, this method's mean error, and its root-mean-square error in a change, were: density 1% low and 5% (45 cases); Young's modulus 18% low and 21% (29 cases); index 1% high and 3% (34 cases); dielectric constant κ 3% low and 37% (76 cases); Tauc gap 13% low and 23% (31 cases, and 1 with no value). Over amorphous materials of all sorts, they were 1% high and 2% for 50 bond lengths, and 1% high and 13% for 53 coordination numbers. No formation energy or thermal conductivity was compared.", "properties": {"density": {"bar": "met", "least_change_taken_as_resolved": "12%"}, "Young's modulus": {"bar": "missed, with an error in a change of 21% (23% among films), against a bar of 11% and 64% for predicting no change", "least_change_taken_as_resolved": "26%"}, "refractive index": {"bar": "missed, with an error in a change of 4.1% among films, against a bar of 3.5% and 19% for predicting no change", "least_change_taken_as_resolved": "7%"}, "dielectric constant κ": {"bar": "missed, with an error in a change of 37% (45% among films), against a bar of 15% and 90% for predicting no change", "least_change_taken_as_resolved": "57%"}, "Tauc gap": {"bar": "missed, with an error in a change of 23%, against a bar of 9% and 39% for predicting no change", "least_change_taken_as_resolved": "26%"}, "mean bond length": {"bar": "missed, with an error in a change of 2.7% among films, against a bar of 2% and 22% for predicting no change", "least_change_taken_as_resolved": "4%"}, "mean coordination number": {"bar": "missed, with an error in a change of 13% (15% among films), against a bar of 10% and 69% for predicting no change", "least_change_taken_as_resolved": "17%"}}}, "atoms_in_the_cell": {"Hf": 25, "O": 66, "Si": 8}, "density_g_per_cm3": 7.739, "youngs_modulus_gpa": 124.684, "mean_coordination": 5.576, "mean_bond_length_angstrom": 2.008, "formation_energy_ev_per_atom": -3.524, "bulk_modulus_gpa": 93.925, "shear_modulus_gpa": 48.752, "failures": [], "structure_from_the_learned_potential": {"cubic_cell_side_angstrom": 10.72, "positions_angstrom": {"Hf": [[0.15, 9.248, 1.285], [5.971, 7.171, 7.441], [1.682, 1.293, 6.368], [2.897, 0.089, 3.373], [6.105, 5.091, 4.036], [4.449, 5.92, 1.427], [4.428, 3.664, 6.923], [6.647, 1.674, 5.604], [6.807, 5.522, 10.14], [5.001, 8.387, 4.211], [4.319, 10.174, 6.89], [1.039, 8.821, 8.577], [0.176, 5.391, 6.547], [3.21, 3.351, 3.404], [2.188, 3.271, 9.274], [8.781, 9.839, 7.395], [10.712, 5.902, 9.761], [0.379, 8.736, 4.801], [6.189, 2.196, 2.395], [8.214, 3.921, 7.67], [7.759, 1.78, 10.23], [7.857, 9.684, 3.092], [10.288, 1.64, 2.0], [8.711, 6.277, 1.882], [8.382, 7.044, 5.306]], "O": [[2.397, 1.949, 0.096], [2.519, 3.056, 7.184], [0.984, 4.294, 0.044], [10.663, 9.076, 6.825], [9.345, 10.553, 1.871], [4.739, 1.475, 6.525], [9.675, 1.992, 3.796], [3.578, 8.952, 2.869], [4.195, 1.685, 2.885], [10.601, 5.537, 1.955], [6.681, 3.159, 4.099], [0.146, 6.942, 8.08], [6.395, 6.189, 5.683], [2.774, 7.821, 8.291], [7.622, 3.656, 9.733], [0.235, 3.568, 5.612], [6.524, 7.504, 9.565], [1.635, 10.023, 10.341], [6.341, 1.306, 8.822], [2.123, 5.32, 8.883], [8.915, 1.803, 8.428], [9.22, 9.207, 4.584], [6.702, 5.944, 1.479], [9.995, 1.638, 10.633], [5.739, 9.747, 0.107], [4.366, 5.709, 7.593], [4.248, 3.037, 9.026], [0.334, 7.866, 10.429], [4.908, 5.14, 10.433], [4.793, 6.523, 3.405], [5.687, 1.954, 0.366], [3.654, 10.554, 1.188], [8.063, 5.726, 3.712], [10.461, 1.057, 6.134], [8.874, 5.902, 10.584], [4.239, 4.141, 4.96], [7.013, 8.277, 4.325], [8.849, 5.348, 6.358], [4.229, 7.758, 0.758], [2.091, 6.042, 6.344], [8.894, 8.191, 1.873], [7.462, 0.076, 6.339], [8.037, 2.219, 1.502], [6.904, 0.702, 3.648], [2.383, 1.921, 4.581], [6.372, 3.348, 6.871], [8.471, 2.673, 5.989], [1.111, 3.141, 2.446], [3.923, 0.495, 9.425], [4.611, 8.176, 6.189], [10.302, 10.389, 8.832], [7.027, 5.526, 8.146], [7.895, 9.848, 9.292], [7.877, 8.053, 7.038], [2.409, 10.407, 7.403], [0.783, 8.397, 2.85], [0.93, 1.875, 8.495], [5.925, 9.258, 2.425], [4.421, 10.304, 4.854], [1.12, 0.316, 2.129], [2.609, 5.072, 2.074], [10.185, 4.456, 8.352], [5.012, 4.04, 2.434], [5.588, 9.23, 8.173], [10.454, 6.821, 5.115], [1.696, 10.24, 4.894]], "Si": [[2.829, 6.301, 7.752], [5.018, 1.708, 9.603], [9.903, 2.367, 5.326], [2.794, 0.393, 10.633], [10.298, 1.258, 9.082], [1.106, 4.555, 1.654], [6.465, 9.14, 9.559], [4.674, 9.206, 1.339]]}}, "structure_relaxed_by_dft": {"cubic_cell_side_angstrom": 10.721, "positions_angstrom": {"Hf": [[0.156, 9.235, 1.291], [5.98, 7.191, 7.458], [1.668, 1.293, 6.358], [2.913, 0.099, 3.381], [6.094, 5.086, 4.08], [4.475, 5.924, 1.428], [4.421, 3.667, 6.927], [6.627, 1.664, 5.589], [6.823, 5.51, 10.134], [5.027, 8.39, 4.223], [4.326, 10.186, 6.905], [1.035, 8.811, 8.585], [0.18, 5.384, 6.558], [3.219, 3.353, 3.399], [2.17, 3.273, 9.259], [8.794, 9.876, 7.38], [10.707, 5.891, 9.757], [0.386, 8.732, 4.815], [6.195, 2.203, 2.391], [8.196, 3.917, 7.659], [7.752, 1.758, 10.218], [7.879, 9.693, 3.095], [10.298, 1.637, 1.986], [8.705, 6.266, 1.888], [8.384, 7.045, 5.315]], "O": [[2.37, 1.946, 0.08], [2.512, 3.061, 7.177], [1.015, 4.323, 0.052], [10.667, 9.073, 6.833], [9.344, 10.553, 1.842], [4.719, 1.492, 6.525], [9.687, 1.973, 3.794], [3.607, 8.962, 2.873], [4.206, 1.688, 2.887], [10.594, 5.517, 1.993], [6.673, 3.154, 4.105], [0.146, 6.932, 8.073], [6.399, 6.218, 5.698], [2.774, 7.829, 8.288], [7.619, 3.644, 9.719], [0.223, 3.525, 5.654], [6.562, 7.512, 9.569], [1.637, 10.006, 10.354], [6.328, 1.326, 8.802], [2.096, 5.317, 8.837], [8.904, 1.766, 8.412], [9.242, 9.238, 4.59], [6.704, 5.951, 1.46], [9.994, 1.662, 10.624], [5.748, 9.759, 0.121], [4.364, 5.718, 7.581], [4.228, 3.041, 9.028], [0.331, 7.849, 10.431], [4.912, 5.143, 10.426], [4.829, 6.531, 3.406], [5.684, 1.948, 0.362], [3.652, 10.562, 1.192], [8.04, 5.737, 3.72], [10.431, 1.012, 6.14], [8.878, 5.888, 10.597], [4.238, 4.15, 4.961], [7.036, 8.298, 4.335], [8.856, 5.339, 6.358], [4.23, 7.764, 0.759], [2.086, 6.076, 6.312], [8.911, 8.179, 1.903], [7.412, 0.052, 6.334], [8.04, 2.221, 1.492], [6.913, 0.709, 3.638], [2.388, 1.927, 4.575], [6.364, 3.359, 6.849], [8.452, 2.65, 5.988], [1.123, 3.132, 2.442], [3.919, 0.493, 9.425], [4.62, 8.197, 6.201], [10.311, 10.377, 8.85], [7.022, 5.53, 8.139], [7.89, 9.89, 9.285], [7.886, 8.074, 7.04], [2.41, 10.416, 7.396], [0.8, 8.396, 2.86], [0.92, 1.865, 8.476], [5.948, 9.258, 2.43], [4.432, 10.319, 4.861], [1.117, 0.31, 2.13], [2.625, 5.072, 2.086], [10.174, 4.442, 8.358], [5.029, 4.046, 2.436], [5.577, 9.231, 8.198], [10.448, 6.821, 5.13], [1.696, 10.251, 4.898]], "Si": [[2.829, 6.312, 7.729], [5.008, 1.716, 9.6], [9.884, 2.336, 5.333], [2.787, 0.388, 10.637], [10.297, 1.251, 9.08], [1.116, 4.561, 1.671], [6.472, 9.15, 9.571], [4.677, 9.211, 1.356]]}}, "run_times": ["melt and quench on the learned potential PET-MAD-S 1.6 (with VASP's single points, to correct its pressure), 5 runs (99 to 102 atoms): 3,611 to 7,002 s each on 4 vCPUs (AMD EPYC, Intel Xeon).", "r²SCAN+rVV10 relaxation in VASP, 6 runs (99 to 102 atoms): 273 to 834 s each on 16 vCPUs (AMD EPYC, Intel Xeon).", "r²SCAN response to a field in VASP, 4 runs (99 to 102 atoms): 1,213 to 1,761 s each on 16 vCPUs (AMD EPYC).", "r²SCAN+rVV10 force constants in VASP, 4 runs (99 to 102 atoms): 426 to 990 s each on 16 vCPUs (AMD EPYC, Intel Xeon).", "r²SCAN+rVV10 elastic constants in VASP, 6 runs (99 to 102 atoms): 722 to 1,336 s each on 16 vCPUs (AMD EPYC, Intel Xeon).", "HSE06 levels in VASP, 4 runs (99 to 102 atoms): 149 to 331 s each on 16 vCPUs (AMD EPYC, Intel Xeon).", "r²SCAN optical spectrum in VASP, 4 runs (99 to 102 atoms): 424 to 755 s each on 16 vCPUs (AMD EPYC, Intel Xeon).", "melt and quench on the learned potential PET-MAD-S 1.6 (99 atoms): 7,107 s on 4 vCPUs (AMD EPYC)."]}